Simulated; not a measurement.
{"formula": "C2H18F6N8O2Si", "space_group": "P-1", "property": "relaxed structure and formation energy", "method": {"name": "r²SCAN+rVV10", "program": "dft", "known_error": "On molecular and organic crystals with hydrogen in our tests, none with a Hubbard U, it put 14 formation energies 0.1 eV per atom below their measured enthalpies, and made volumes 5% too small, on average. Its competing phases and elements may have used any of our builds. Put on one zero, their energies agreed within 0.13 meV per atom in nine of ten, but about one magnetic run in fifty ended in another state."}, "notes": ["The hull is built from a list of measured and predicted phases of these elements, in the same method. Most of those were relaxed by a learned potential and then loosely by DFT, which in a few left the potential's cell as it was.", "The formation energy leaves out zero-point energy, which matters with so much hydrogen, and in our tests those of compounds rich in N–H bonds lay 0.06 to 0.19 eV per atom below their measured enthalpies.", "The cohesive energy is relative to free atoms, and not to free molecules.", "An organic compound can lie far above the hull and still keep, since its bonds change only over high barriers.", "The groups are judged by their atoms' distances, and leave out bonds to metals.", "A label such as N1 counts that element's sites, in the structure's order.", "Our list of phases has no other structure of this formula, so none was compared.", "In a crystal of molecules, the gap in r²SCAN+rVV10 was typically 35 to 45% narrower than by G₀W₀ in our tests."], "structure": {"cell": {"a": 6.39, "b": 6.516, "c": 7.667, "alpha": 73.73, "beta": 84.01, "gamma": 91.87}, "sites": [["Si", "1a", 0, 0, 0], ["C", "2i", 0.4756, 0.238, 0.5232], ["O", "2i", 0.2736, 0.4565, 0.1354], ["N", "2i", 0.1747, 0.6773, 0.6235], ["N", "2i", 0.2698, 0.2408, 0.51], ["N", "2i", 0.3926, 0.6788, 0.6301], ["N", "2i", 0.4497, 0.8417, 0.3183], ["H", "2i", 0.1138, 0.5238, 0.6777], ["H", "2i", 0.1115, 0.7661, 0.7033], ["H", "2i", 0.1617, 0.1672, 0.617], ["H", "2i", 0.2221, 0.3818, 0.0534], ["H", "2i", 0.2239, 0.3082, 0.3848], ["H", "2i", 0.2565, 0.6077, 0.0809], ["H", "2i", 0.2933, 0.8612, 0.3183], ["H", "2i", 0.457, 0.6163, 0.7483], ["H", "2i", 0.4499, 0.08, 0.7933], ["F", "2i", 0.0531, 1.0065, 0.2102], ["F", "2i", 0.1237, 0.246, 0.9064], ["F", "2i", 0.2323, 0.8874, 0.9674]], "relaxed_in": "r²SCAN+rVV10", "before_relaxation": {"source": "a measured one from the Crystallography Open Database", "space_group": "P-1", "cell": {"a": 6.512, "b": 6.695, "c": 8.022, "alpha": 70.72, "beta": 82.75, "gamma": 89.24}, "sites": [["Si", "1a", 0, 0, 0], ["C", "2i", 0.4773, 0.2381, 0.5241], ["O", "2i", 0.2702, 0.4389, 0.1378], ["N", "2i", 0.1816, 0.6902, 0.6268], ["N", "2i", 0.2754, 0.2442, 0.5163], ["N", "2i", 0.3969, 0.6882, 0.6282], ["N", "2i", 0.4486, 0.8373, 0.3232], ["H", "2i", 0.133, 0.557, 0.686], ["H", "2i", 0.138, 0.773, 0.683], ["H", "2i", 0.182, 0.193, 0.61], ["H", "2i", 0.231, 0.378, 0.081], ["H", "2i", 0.235, 0.294, 0.417], ["H", "2i", 0.251, 0.558, 0.088], ["H", "2i", 0.329, 0.849, 0.321], ["H", "2i", 0.448, 0.643, 0.723], ["H", "2i", 0.465, 0.116, 0.777], ["F", "2i", 0.0486, 0.9852, 0.2044], ["F", "2i", 0.1278, 0.2352, 0.9126], ["F", "2i", 0.2223, 0.8798, 0.9672]]}}, "values": {"formation_energy_eV_per_atom": -1.006, "energy_above_hull_meV_per_atom": 88, "cohesive_energy_eV_per_atom": 4.02, "band_gap_eV": 5.67, "gap_is_direct": false, "least_direct_gap_eV": 5.75, "density_g_per_cm3": 1.79, "volume_Å3_per_atom": 8.22, "magnetic_order": "none", "covalent_groups_of_non_metals_per_formula_unit": {"SiF6": 1, "CH7N4": 2, "H2O": 2}, "dimensions_of_bonding": 0, "is_polar": false, "nearest_neighbours_Å": {"O–H": 0.97, "N–H": 1.01, "C–N": 1.33, "Si–F": 1.69}, "neighbours": {"Si": "6 F (4 at 1.69 and 2 at 1.70 Å) [SiF₆ octahedron]", "C": "3 N (2 at 1.33 and 1 at 1.34 Å)", "O": "2 H at 0.97 Å (106° apart)", "N1": "2 H at 1.02 Å (108° apart) and 1 N at 1.40 Å", "N2 and N4": "2 H at 1.01 to 1.02 Å (119 to 120° apart) and 1 C at 1.33 Å", "N3": "1 H at 1.02 Å, 1 C at 1.34 Å and 1 N at 1.40 Å (C–N–N 120°)", "H1 and H2": "1 N at 1.02 Å, facing 1 F at 2.06 to 2.15 Å (N–H···F 142 to 162°)", "H3, H7 and H9": "1 N at 1.01 Å, facing 1 F at 1.90 to 1.96 Å (N–H···F 152 to 169°)", "H4 and H6": "1 O at 0.97 Å, facing 1 F at 1.77 to 1.81 Å (O–H···F 177 to 179°)", "H5": "1 N at 1.02 Å, facing 1 O at 1.87 Å (N–H···O 154°)", "H8": "1 N at 1.02 Å, facing 1 O at 2.03 Å (N–H···O 146°)", "F1, F2 and F3": "1 Si at 1.69 to 1.70 Å"}, "lowest_mixture_of_other_formulas": [{"formula": "NH4F", "space_group": "P-43m", "share_of_atoms": 0.389, "formation_energy_eV_per_atom": -0.962, "structure_is_from": "our own calculations"}, {"formula": "(NH4)2SiF6", "space_group": "P6_3mc", "share_of_atoms": 0.276, "formation_energy_eV_per_atom": -1.766, "structure_is_from": "the Materials Project"}, {"formula": "NH4CH2O2N", "space_group": "Ibam", "share_of_atoms": 0.178, "formation_energy_eV_per_atom": -0.731, "structure_is_from": "the Materials Project"}, {"formula": "N2", "space_group": "P4_2/mnm", "share_of_atoms": 0.086, "formation_energy_eV_per_atom": -0.047, "structure_is_from": "the Materials Project"}, {"formula": "C", "share_of_atoms": 0.038}, {"formula": "SiO2", "space_group": "P3_221", "share_of_atoms": 0.032, "formation_energy_eV_per_atom": -3.055, "structure_is_from": "the Materials Project"}], "energy_above_that_mixture_meV_per_atom": 88}, "measured": ["Measured at an unlisted temperature: a = 6.512 Å, b = 6.695 Å, c = 8.022 Å, α = 70.72°, β = 82.75° and γ = 89.24° (Acta Crystallographica B, 1999; COD 2002963). The relaxed volume is 7.1% smaller. In the measured cell, the relaxed fractional coordinates put every atom but H within 0.17 Å of its measured place, and every H within 0.32 Å. A measured place of H is often rough, above all where it was found with X-rays, which hardly see H and put it too near the atom that it is bonded to."], "notes_on_the_results": {"notes": ["DFT reaches this structure both by itself and after a learned potential has taken the relaxation's first steps. No distortion of lower symmetry was looked for, except any that an order of spins or orbitals brings, so the crystal may be unstable against one.", "Its volume ends 7% smaller than in the measured structure from which it began. The calculation leaves out thermal and zero-point expansion.", "The strongest bonds, judged by their lengths, form separate CH₇N₄, SiF₆ and H₂O groups, and the shortest contact between those is H–F at 1.77 Å. Between atoms other than H it is O–F at 2.74 Å.", "The formation energy is relative to diamond Si, graphite, O₂ molecules, N₂ molecules, H₂ molecules and F₂ molecules.", "The NH₄F in the mixture lies 11 meV per atom below a measured form, which is in space group P6_3mc (COD 2107259).", "The relaxed crystal is itself among the listed phases, one from the Materials Project, and the Materials Project or the COD lists a sample in its space group.", "No moments survive from a start with parallel spins.", "The band gap is indirect, from the zone-boundary point k = (0.5, 0, 0.5) to Γ. The least direct gap lies at Γ. Here k is in the reciprocal axes of the conventional cell."]}, "run_times": {"relaxation_and_ground_state": ["The learned potential PET-MAD, first guess at the structure, which DFT may not use (37 atoms): 19 s on 4 vCPUs (Intel Xeon).", "r²SCAN+rVV10 single point, 2 runs (37 atoms, 36 k-points, spin-polarised): 7 to 10 s each on 16 vCPUs (AMD EPYC).", "r²SCAN+rVV10 relaxation, 3 runs (37 atoms): from 11 s (18 k-points, 12 steps) to 36 s (144 k-points, 2 steps) on 16 vCPUs (AMD EPYC), summing to 78 s.", "r²SCAN+rVV10 single point with band energies, 3 runs (37 atoms, 36 k-points): from 7 s (bands at 15 k-points) to 14 s (bands at 145 k-points) on 16 vCPUs (AMD EPYC), summing to 30 s.", "Together these used 35 vCPU-minutes."]}}